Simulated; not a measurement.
{"formula": "Sc2RuGe2", "space_group": "C2/m", "property": "band gap", "method": {"name": "HSE06, without phonons or spin–orbit coupling", "program": "dft", "known_error": "In our tests HSE06 closed several narrow gaps, of up to 0.3 eV, and an optical one of 0.75 eV. A zero can also be false where the real crystal has a lower symmetry."}, "structure": {"cell": {"a": 10.231, "b": 4.137, "c": 9.623, "beta": 117.69}, "sites": [["Sc", "4i", 0.0002, 0, 0.3277], ["Sc", "4i", 0.18, 0, 0.1109], ["Ru", "4i", 0.2719, 0, 0.6321], ["Ge", "4i", 0.3595, 0, 0.4317], ["Ge", "4i", 0.4792, 0, 0.122]], "relaxed_in": "r²SCAN", "starting_structure": "a calculated one, made by putting other elements into a structure from the Materials Project or the Crystallography Open Database and relaxing it with the learned potential PET-OMat"}, "values": {"band_gap_eV": 0.0}, "ground_state": {"method": "r²SCAN", "program": "dft", "energy_above_hull_meV_per_atom": 40, "band_gap_eV": 0.0, "magnetic_order": "none"}, "notes_on_the_results": {"notes": ["The remaining notes are on the crystal's structure and ground state.", "Another structure of this formula, one from Alexandria in space group P4/mbm, lies 20 meV per atom below the crystal."]}, "run_times": {"this_property": ["HSE06 single point with band energies (10 atoms, 100 k-points, bands at 10 k-points): 68 s on 16 vCPUs (Intel Xeon)."]}}